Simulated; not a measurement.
{"conductor": "Mo (bcc)", "space_group": "Im-3m (229)", "shape": "a free-standing (110) film", "atoms_in_the_bare_cut's_repeat": "Mo22", "nominal_thickness_nm_at_r²SCAN's_lattice": 4.91, "series": ["The (110) films of Mo (bcc)"], "about": "The ballistic conductance counts the channels that are open along the current, with the atoms at rest. It's the most that this perfect periodic structure could pass, with ideal contacts, and isn't a resistivity: a real line conducts far less once it's longer than a mean free path, and roughness can scatter its surface's states most.", "method": "Plane-wave PAW DFT in VASP, in r²SCAN, PBEsol, RPBE and PBEsol+SOC, at 450 eV, with the datasets Mo_pv, about 15 Å of vacuum and no dipole correction. The structure is r²SCAN's, and in PBEsol and RPBE it's scaled evenly to that method's own bulk volume, without being relaxed again. PBEsol+SOC adds spin–orbit coupling to PBEsol's converged potential, without further self-consistency. The self-consistent run, which gives the work function, has a Gaussian smearing of 0.06 eV, and k-points that span 60 Å or more. In its fixed potential we took the bands and their slopes at 330 k-points in r²SCAN. Our own script then continued each level linearly across its cell of that mesh, found the chemical potential at 300 K, and averaged the number of open channels over the electrons' energies. The bulk's values are calculated likewise, along the same direction. The nominal thickness is that of a layer that holds the conductor's atoms at the bulk's mean volume for an atom. The excess energy is at 0 K, over as much of the bulk crystal as its atoms make. 1 fΩ m² is 10⁻¹⁵ Ω m², and one quantum is 77.5 µS.", "structure_found_by": "It's a flat cut through the crystal. It keeps r²SCAN's bulk lattice along its plane, in the shortest repeat. PBEsol relaxed all its atoms, both as cut and from a shaken start with no symmetry. The shaken one ended no lower, to within 7 meV, so r²SCAN then relaxed the other. Longer repeats and other packings weren't searched, so it needn't be the lowest form, and a real film might reconstruct or break up. r²SCAN's relaxation has 0.1 eV of smearing, and k-points that span 40 Å or more. With those it also tried a start with parallel moments and one with mixed signs. No moment of 0.1 μB stayed that lowers the cell by 3 meV, so the final runs start with no spin.", "tests": "Our sums gave free electrons' exact conductance within 1% in one, two and three dimensions, but they can miscount at a node or a small gap, usually upwards, unless the mesh there is very fine. Several metals' bulk conductances are within about 1% of those that a second code, our DFT code, gave by another method, and CoSi's and CuAl2's within 3%. A finer mesh moved most tested bulks' by at most about 1%. In seven films, of Cu, Ru, Mo, NiAl, MoP, CoSi and NbAs, a cutoff of 600 eV, 5 Å more vacuum, denser k-points or a finer mesh for the bands moved r²SCAN's conductance by at most 1.1%, its excess energy by 0.4% and its work function by 0.03 eV (0.7%). ", "lab_check": "The conductance hasn't been checked against measurements. The work functions missed our check, on 24 clean faces of ten elements, in films of 1.5 nm or more, against Derry, Kern and Worth's recommended values (as arXiv:1902.07811 quotes them). On average r²SCAN's were 0.28 eV (5.9%) off, PBEsol's 0.20 eV (4.2%) and RPBE's 0.41 eV (8.7%), mostly too low, where our mark was 5%. Their changes between faces were 38 to 43% off, against a mark of 35%, though about 89% had the right sign.", "results": {"r²SCAN": {"ballistic_conductance_along": {"[1-1-1]": {"in_quanta_of_2e2_over_h_per_nm_of_width": 76.7, "per_area_of_the_cross_section_per_fOhm_m2": 1.21, "the_bulk's_per_fOhm_m2": 1.2, "over_the_bulk's": 1.01, "quanta_with_the_chemical_potential_shifted_by_eV": {"-0.2": 71.8, "-0.1": 74.3, "+0.1": 79.6, "+0.2": 85.3}, "conductivity_over_the_bulk's_if_all_states_had_one_lifetime": 0.919}, "[001]": {"in_quanta_of_2e2_over_h_per_nm_of_width": 77.8, "per_area_of_the_cross_section_per_fOhm_m2": 1.23, "the_bulk's_per_fOhm_m2": 1.23, "over_the_bulk's": 0.997, "quanta_with_the_chemical_potential_shifted_by_eV": {"-0.2": 73.8, "-0.1": 75.6, "+0.1": 79.8, "+0.2": 85.2}, "conductivity_over_the_bulk's_if_all_states_had_one_lifetime": 0.922}}, "density_of_states_at_the_chemical_potential_per_eV_and_atom_of_the_conductor": 0.593, "the_bulk's_density_of_states": 0.543, "work_function_eV": 4.6, "excess_energy_eV_per_atom": 0.122, "excess_energy_per_nominal_surface_J_m2": 3.05}, "PBEsol": {"lengths_scaled_by": 0.992, "ballistic_conductance_along": {"[1-1-1]": {"in_quanta_of_2e2_over_h_per_nm_of_width": 81.1, "per_area_of_the_cross_section_per_fOhm_m2": 1.29, "the_bulk's_per_fOhm_m2": 1.29, "over_the_bulk's": 0.999, "quanta_with_the_chemical_potential_shifted_by_eV": {"-0.2": 76.6, "-0.1": 78.0, "+0.1": 85.5, "+0.2": 93.6}, "conductivity_over_the_bulk's_if_all_states_had_one_lifetime": 0.903}, "[001]": {"in_quanta_of_2e2_over_h_per_nm_of_width": 81.3, "per_area_of_the_cross_section_per_fOhm_m2": 1.29, "the_bulk's_per_fOhm_m2": 1.31, "over_the_bulk's": 0.986, "quanta_with_the_chemical_potential_shifted_by_eV": {"-0.2": 78.3, "-0.1": 78.7, "+0.1": 84.2, "+0.2": 92.0}, "conductivity_over_the_bulk's_if_all_states_had_one_lifetime": 0.908}}, "density_of_states_at_the_chemical_potential_per_eV_and_atom_of_the_conductor": 0.638, "the_bulk's_density_of_states": 0.584, "work_function_eV": 4.67, "excess_energy_eV_per_atom": 0.124, "excess_energy_per_nominal_surface_J_m2": 3.15}, "RPBE": {"lengths_scaled_by": 1.0062, "ballistic_conductance_along": {"[1-1-1]": {"in_quanta_of_2e2_over_h_per_nm_of_width": 78.1, "per_area_of_the_cross_section_per_fOhm_m2": 1.23, "the_bulk's_per_fOhm_m2": 1.22, "over_the_bulk's": 1.0, "quanta_with_the_chemical_potential_shifted_by_eV": {"-0.2": 72.9, "-0.1": 75.3, "+0.1": 81.4, "+0.2": 89.3}, "conductivity_over_the_bulk's_if_all_states_had_one_lifetime": 0.906}, "[001]": {"in_quanta_of_2e2_over_h_per_nm_of_width": 78.3, "per_area_of_the_cross_section_per_fOhm_m2": 1.23, "the_bulk's_per_fOhm_m2": 1.25, "over_the_bulk's": 0.986, "quanta_with_the_chemical_potential_shifted_by_eV": {"-0.2": 74.7, "-0.1": 76.0, "+0.1": 80.9, "+0.2": 87.9}, "conductivity_over_the_bulk's_if_all_states_had_one_lifetime": 0.905}}, "density_of_states_at_the_chemical_potential_per_eV_and_atom_of_the_conductor": 0.66, "the_bulk's_density_of_states": 0.602, "work_function_eV": 4.39, "excess_energy_eV_per_atom": 0.107, "excess_energy_per_nominal_surface_J_m2": 2.66}, "PBEsol+SOC": {"lengths_scaled_by": 0.992, "ballistic_conductance_along": {"[1-1-1]": {"in_quanta_of_2e2_over_h_per_nm_of_width": 80.4, "per_area_of_the_cross_section_per_fOhm_m2": 1.28, "the_bulk's_per_fOhm_m2": 1.28, "over_the_bulk's": 1.0, "quanta_with_the_chemical_potential_shifted_by_eV": {"-0.2": 75.7, "-0.1": 77.0, "+0.1": 84.2, "+0.2": 92.2}, "conductivity_over_the_bulk's_if_all_states_had_one_lifetime": 0.9}, "[001]": {"in_quanta_of_2e2_over_h_per_nm_of_width": 79.8, "per_area_of_the_cross_section_per_fOhm_m2": 1.27, "the_bulk's_per_fOhm_m2": 1.3, "over_the_bulk's": 0.98, "quanta_with_the_chemical_potential_shifted_by_eV": {"-0.2": 77.1, "-0.1": 77.2, "+0.1": 82.6, "+0.2": 90.5}, "conductivity_over_the_bulk's_if_all_states_had_one_lifetime": 0.898}}, "density_of_states_at_the_chemical_potential_per_eV_and_atom_of_the_conductor": 0.64, "the_bulk's_density_of_states": 0.583}}, "agreement_on_the_conductance_per_area": {"[1-1-1]": {"range_across_methods_as_percent_of_their_mean": 6, "it_is": "within 3% of the bulk's in at least one method"}, "[001]": {"range_across_methods_as_percent_of_their_mean": 5, "it_is": "within 3% of the bulk's in at least one method"}}, "inside_the_film": {"about": "In r²SCAN. The shares of the conductance along [1-1-1] weigh each state by its projections on the atoms' spheres, which favour d orbitals.", "layers": 22, "spacings_of_the_top_layers_in_the_bulk_and_here_A": [[2.23, 2.123], [2.23, 2.242], [2.23, 2.23]], "percent_of_the_conductance_by_layer_from_the_top": [["Mo", 7.2], ["Mo", 3.9], ["Mo", 4.2], ["Mo", 4.2], ["Mo", 4.2], ["Mo", 4.3], ["Mo", 4.3], ["Mo", 4.4], ["Mo", 4.4], ["Mo", 4.4], ["Mo", 4.4], ["Mo", 4.4], ["Mo", 4.4], ["Mo", 4.4], ["Mo", 4.4], ["Mo", 4.4], ["Mo", 4.3], ["Mo", 4.2], ["Mo", 4.2], ["Mo", 4.2], ["Mo", 3.9], ["Mo", 7.2]], "surface_states": {"about": "States with over three quarters of their weight within 5 Å of the outermost atoms. We haven't tested which of them are topological.", "percent_of_the_conductance": 10, "percent_of_the_atoms_that_lie_there": 27}}, "structure_in_r²SCAN": {"repeat_A": [[2.7315, 0.0, 0.0], [-0.9105, 2.5753, 0.0]], "currents'_directions": {"[1-1-1]": [1.0, 0.0, 0.0], "[001]": [0.577, 0.816, 0.0]}, "atoms_A": [["Mo", 0.91, 1.288, 7.631], ["Mo", 0.0, 0.0, 9.754], ["Mo", 0.91, 1.288, 11.997], ["Mo", 0.0, 0.0, 14.226], ["Mo", 0.91, 1.288, 16.451], ["Mo", 0.0, 0.0, 18.675], ["Mo", 0.91, 1.288, 20.898], ["Mo", 0.0, 0.0, 23.123], ["Mo", 0.91, 1.288, 25.346], ["Mo", 0.0, 0.0, 27.568], ["Mo", 0.91, 1.288, 29.79], ["Mo", 0.0, 0.0, 32.01], ["Mo", 0.91, 1.288, 34.232], ["Mo", 0.0, 0.0, 36.454], ["Mo", 0.91, 1.288, 38.677], ["Mo", 0.0, 0.0, 40.902], ["Mo", 0.91, 1.288, 43.125], ["Mo", 0.0, 0.0, 45.349], ["Mo", 0.91, 1.288, 47.574], ["Mo", 0.0, 0.0, 49.803], ["Mo", 0.91, 1.288, 52.046], ["Mo", 0.0, 0.0, 54.169]]}, "run_times": ["r²SCAN relaxation of a bulk crystal, in VASP, 2 runs (1 atoms): 13 to 24 s each on 16 vCPUs (AMD EPYC).", "r²SCAN bands of a bulk crystal, in VASP (1 atoms): 185 s on 16 vCPUs (AMD EPYC).", "PBEsol relaxation of a bulk crystal, in VASP, 2 runs (1 atoms): 6 to 12 s each on 16 vCPUs (AMD EPYC).", "PBEsol bands of a bulk crystal, in VASP (1 atoms): 104 s on 16 vCPUs (AMD EPYC).", "RPBE relaxation of a bulk crystal, in VASP, 2 runs (1 atoms): 9 to 10 s each on 16 vCPUs (AMD EPYC).", "RPBE bands of a bulk crystal, in VASP (1 atoms): 79 s on 16 vCPUs (AMD EPYC).", "PBEsol bands with spin–orbit coupling of a bulk crystal, in VASP (1 atoms): 336 s on 16 vCPUs (AMD EPYC).", "PBEsol relaxation of a film, in VASP, 2 runs (22 atoms): 6,439 to 14,620 s each on 16 vCPUs (AMD EPYC).", "r²SCAN relaxation of a film, in VASP (22 atoms): 25,431 s on 16 vCPUs (AMD EPYC).", "single point or bands in VASP, with no result as it stopped with an error: 32,612 s on 16 vCPUs (AMD EPYC).", "r²SCAN single point of a film, in VASP, 2 runs (22 atoms): 12,898 to 24,144 s each on 16 vCPUs (AMD EPYC).", "r²SCAN bands of a film, in VASP (22 atoms): 24,407 s on 16 vCPUs (AMD EPYC).", "r²SCAN single point of a bulk crystal, in VASP (1 atoms): 61 s on 16 vCPUs (AMD EPYC).", "PBEsol bands of a film, in VASP (22 atoms): 6,891 s on 16 vCPUs (Intel Xeon).", "PBEsol single point of a bulk crystal, in VASP (1 atoms): 27 s on 16 vCPUs (AMD EPYC).", "RPBE bands of a film, in VASP (22 atoms): 4,908 s on 16 vCPUs (AMD EPYC).", "RPBE single point of a bulk crystal, in VASP (1 atoms): 32 s on 16 vCPUs (AMD EPYC).", "PBEsol bands with spin–orbit coupling of a film, in VASP (22 atoms): 20,276 s on 16 vCPUs (AMD EPYC)."]}